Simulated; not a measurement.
{"formula": "TiNiH3", "space_group": "Cmcm", "property": "optical response and colour of a metal", "method": {"name": "r²SCAN", "program": "dft", "known_error": "In our tests on 21 metals, its reflectance near 633 nm missed the measured one by 4 percentage points in the median, but by 19 to 28 in copper, TiN and AuAl₂, and in an earlier test by 38 in VN."}, "notes": ["The spectrum is that of independent particles, without local fields or spin–orbit coupling. The free electrons' damping isn't calculated, but taken as 0.1 eV. The transitions between bands are smeared by 0.1 eV, and their lifetimes, which would smooth peaks and dips, are left out.", "A reflectance is a flat surface's at normal incidence, and the colour is that of its mirror reflection in daylight. They and ε are means over polarisations. The film is free-standing and has that mean ε, and the sunlight is AM1.5G. The sphere is far smaller than the wavelength, and a value for a range is a mean over photon energy. The dip is the lowest clear local minimum from 390 to 750 nm, and its place is only rough.", "The lowest plasmon is taken as the first energy at which ε₁ rises through zero with an ε₂ under 2, or under 5 if that zero is sharp. The strongest peak of energy loss can lie far higher. Over 8 eV ε₁ often grazes zero, so the plasmon can be many eV wide, and another zero could have counted. Its energy hasn't been tested against measurement."], "structure": {"cell": {"a": 3.283, "b": 9.977, "c": 4.151}, "sites": [["Ti", "4c", 0, 0.1433, 0.25], ["Ni", "4c", 0, 0.4306, 0.25], ["H", "4c", 0, 0.9359, 0.25], ["H", "8f", 0, 0.3106, 0.5091]], "relaxed_in": "r²SCAN", "starting_structure": "a calculated one, made by putting other elements into a structure from the Materials Project or the Crystallography Open Database and relaxing it with the learned potential PET-OMat"}, "values": {"unscreened_plasma_energy_of_free_electrons_eV": 3.57, "least_unscreened_plasma_energy_over_polarisations_eV": 3.21, "polarisation_of_plasmon_and_onset": "along a", "lowest_plasmon_eV": 19.8, "interband_onset_eV": null, "reflectance_percent": {"450 nm": 40, "550 nm": 49, "633 nm": 50, "650 nm": 49}, "permittivity_at_633_nm": {"ε1": 1.2, "ε2": 18}, "dip_in_reflectance": {"wavelength_nm": 410, "reflectance_percent": 34}, "interband_ε2": {"0.5 eV": 30, "0.75 eV": 24, "1 eV": 24, "1.25 eV": 24, "1.5 eV": 20, "2 eV": 17, "3 eV": 8.5, "5 eV": 5.7}, "colour_CIELAB": {"L*": 75, "a*": -1, "b*": 10, "C*": 10}, "sunlight_absorbed_by_an_opaque_piece_percent": 50, "daylight_through_a_10_nm_film_percent": 32, "width_of_hyperbolic_range_eV": 0.0, "absorption_of_a_small_sphere_in_water_um2_per_um3": {"400 to 700 nm": 18, "700 to 1350 nm": 6.3}, "mean_interband_ε2_from_800_to_2500_nm": 24}, "ground_state": {"method": "r²SCAN", "program": "dft", "energy_above_hull_meV_per_atom": 0, "magnetic_order": "none"}, "notes_on_the_results": {"notes": ["The free electrons' plasma energy is 3.57 eV (3.8 along a, 3.2 along b and 3.7 along c). The plasmon is given for light polarised along a, where the crystal conducts best. That polarisation's ε₁ first rises through zero at 0.72 eV, but with an ε₂ of 36 that is too damped to count as a plasmon. The lowest zero that is sharp, or has little loss, is the plasmon at 19.80 eV.", "Up to 8 eV, the mean ε₂ of the transitions between bands has local peaks of 13 at 3.7 eV and 6.2 at 6.5 eV. For light polarised along a, the ε₂ of the transitions between bands is already over 1 at 0.3 eV, the lowest energy that is looked at, so no onset is given. A clear window, in which it stays under 1 just above the plasmon, is looked for only where the plasmon lies under 5 eV.", "At 633 nm, by axis, ε is −0.49 + 18i along a, −0.39 + 23i along b and 4.4 + 12i along c. Depending on the polarisation, it reflects 53% along a, 56% along b and 41% along c, a contrast of 16 points by the unrounded values.", "Between 0.5 and 5 eV, a small sphere of it in water absorbs with its most prominent peak at 2.92 eV, where its cross-section for each volume is 25 μm² per μm³ and ε is 0.43 + 8.4i for the polarisation that absorbs most. By 5 eV that cross-section has risen further, to 90. The sphere's plasmon needs ε₁ near −3.5 and a small ε₂.", "From 5.69 eV to 8 eV, the highest that is looked at, ε₁ is negative for one polarisation and positive for another, and that is the widest of several such stretches. But to count as hyperbolic it has to be larger in size than ε₂ in both, and no such range is 0.05 eV wide. Within that stretch it comes nearest at 6.08 eV, where ε is −2.6 + 6.8i along a, 1.8 + 4.2i along b and 2.7 + 5.0i along c."]}, "run_times": {"this_property": ["r²SCAN single point with independent-particle optics (10 atoms, 864 k-points, 432-point k-mesh for the optics, 81 bands, k·p interpolation between the k-points): 39 s on 4 vCPUs (Intel Xeon)."]}}